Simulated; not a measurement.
{"formula": "Pd4CuSn", "space_group": "C2/m", "property": "plasma frequency and Fermi velocity", "method": {"name": "r²SCAN", "program": "The DFT code and BoltzTraP2 26.3.1", "known_error": "In our tests on 28 metals, its plasma frequencies missed the measured ones by 13% in the median and were mostly too high, most of all in the magnets Fe and FeSn, at 1.7 and 2.6 times the measured."}, "notes": ["BoltzTraP2 interpolated the bands from 654 irreducible k-points. The sums over the Fermi surface are at 300 K, without spin–orbit coupling. The plasma frequency is Drude's, unscreened. All electrons are taken to have one mean free path λ, which isn't calculated. Correlations that make electrons heavier are left out."], "structure": {"cell": {"a": 4.627, "b": 8.808, "c": 4.602, "beta": 103.26}, "sites": [["Pd", "4g", 0, 0.338, 0], ["Pd", "4h", 0, 0.1592, 0.5], ["Cu", "2a", 0, 0, 0], ["Sn", "2d", 0, 0.5, 0.5]], "relaxed_in": "r²SCAN", "starting_structure": "a calculated one from the Alexandria database"}, "values": {"plasma_frequency_eV": 5.92, "rms_fermi_velocity_1e5_m_per_s": 7.3, "resistivity_times_mean_free_path_1e-16_ohm_m2": 10.6, "lowest_plasma_frequency_eV": 5.3, "highest_plasma_frequency_eV": 6.22, "resistivity_times_mean_free_path_along_best_axis_1e-16_ohm_m2": 9.78, "resistivity_times_mean_free_path_along_worst_axis_1e-16_ohm_m2": 12.7}, "ground_state": {"method": "r²SCAN", "program": "dft", "energy_above_hull_meV_per_atom": 45, "magnetic_order": "none"}, "notes_on_the_results": {"notes": ["The plasma frequency is 6.22 eV along b, 6.18 at 11° from [10−1] and 5.30 at 11° from [101], with a root mean square of 5.92. On their own k-mesh, these sums have 0.38 states per eV and atom at the Fermi level.", "The resistivity times λ is 9.78 × 10⁻¹⁶ Ω m² along b, 9.90 at 16° from [10−1] and 12.7 at 17° from [101], with a harmonic mean of 10.6."]}, "run_times": {"this_property": ["r²SCAN single point with band energies (6 atoms, 525 k-points, bands at 230 k-points): 26 s on 4 vCPUs (AMD EPYC).", "r²SCAN single point with band energies, 2 runs (6 atoms, 525 k-points): 11 s (bands at 654 k-points) and 15 s (bands at 320 k-points) on 16 vCPUs (AMD EPYC).", "BoltzTraP2, band interpolation and Boltzmann transport, 2 runs (6 atoms, 4 bands): 9 s (230 irreducible k-points) and 10 s (654 irreducible k-points) on 4 vCPUs (AMD EPYC).", "Together these used 9.9 vCPU-minutes."]}}